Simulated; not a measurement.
{"formula": "Mg3Pd4Ga2", "space_group": "P-3m1", "property": "plasma frequency and Fermi velocity", "method": {"name": "r²SCAN", "program": "The DFT code and BoltzTraP2 26.3.1", "known_error": "In our tests on 28 metals, its plasma frequencies missed the measured ones by 13% in the median and were mostly too high, most of all in the magnets Fe and FeSn, at 1.7 and 2.6 times the measured."}, "notes": ["BoltzTraP2 interpolated the bands from 3016 irreducible k-points. The sums over the Fermi surface are at 300 K, without spin–orbit coupling. The plasma frequency is Drude's, unscreened. All electrons are taken to have one mean free path λ, which isn't calculated. Correlations that make electrons heavier are left out."], "values": {"plasma_frequency_eV": 6.43, "rms_fermi_velocity_1e5_m_per_s": 8.25, "resistivity_times_mean_free_path_1e-16_ohm_m2": 10.2, "lowest_plasma_frequency_eV": 5.34, "highest_plasma_frequency_eV": 6.91, "resistivity_times_mean_free_path_along_best_axis_1e-16_ohm_m2": 9.04, "resistivity_times_mean_free_path_along_worst_axis_1e-16_ohm_m2": 13.7}, "structure": {"cell": {"a": 4.384, "c": 8.334}, "sites": [["Mg", "1a", 0, 0, 0], ["Mg", "2d", "1/3", "2/3", 0.4259], ["Pd", "2c", 0, 0, 0.3243], ["Pd", "2d", "1/3", "2/3", 0.1068], ["Ga", "2d", "1/3", "2/3", 0.7879]], "relaxed_in": "r²SCAN", "starting_structure": "a calculated one from the Alexandria database"}, "ground_state": {"method": "r²SCAN", "program": "dft", "energy_above_hull_meV_per_atom": 35, "magnetic_order": "none"}, "notes_on_the_results": {"notes": ["The plasma frequency is 6.91 eV in the ab plane and 5.34 along c, with a root mean square of 6.43. On their own k-mesh, these sums have 0.36 states per eV and atom at the Fermi level.", "The resistivity times λ is 9.04 × 10⁻¹⁶ Ω m² in the ab plane and 13.7 along c, with a harmonic mean of 10.2.", "The remaining notes are on the crystal's structure and ground state.", "The crystal's relaxation began in space group C2/m with 9 atoms in the primitive cell, and ended within 0.03 Å of the higher symmetry of space group P-3m1."]}, "run_times": {"this_property": ["r²SCAN single point with band energies, 9 runs (9 atoms, 324 k-points): from 9 s (bands at 320 k-points) to 21 s (bands at 1,005 k-points) on 16 vCPUs (AMD EPYC), summing to 2.2 min.", "BoltzTraP2, band interpolation and Boltzmann transport, 4 runs (9 atoms, 6 bands): from 11 s (424 irreducible k-points) to 56 s (3,016 irreducible k-points) on 4 vCPUs (AMD EPYC), summing to 94 s.", "Together these used 41 vCPU-minutes."]}}